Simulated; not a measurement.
{"formula": "HfCuIn2", "space_group": "P4/mmm", "property": "Bader charges", "method": {"name": "r²SCAN, with Bader's analysis of the density", "program": "our DFT code", "known_error": "In our tests on over 100 crystals, our DFT code's and VASP's mean charges of an element differed by 0.01 e in the median, and by about 0.3 e at most, in perchlorates, where our DFT code's match a calculation with all the electrons."}, "notes": ["A Bader charge is not an oxidation state: in a salt it's usually smaller, and in an alloy it also counts how the atoms share the space.", "Our own script averages the atoms' charges, and gives any maximum of the density on a bond between two like atoms of a non-metal or metalloid to those atoms.", "Electrons between the atoms, as in an electride, count as an atom's unless the density has a maximum there.", "The values leave out spin–orbit coupling."], "values": {"mean_charges_e": {"Hf": 1.27, "Cu": -0.5, "In": -0.39}, "mean_basin_volumes_Å3": {"Hf": 16.1, "Cu": 16.9, "In": 21.6}}, "structure": {"cell": {"a": 4.267, "c": 4.184}, "sites": [["Hf", "1a", 0, 0, 0], ["Cu", "1c", 0.5, 0.5, 0], ["In", "2e", 0, 0.5, 0.5]], "relaxed_in": "r²SCAN", "starting_structure": "a calculated one from the Alexandria database"}, "ground_state": {"method": "r²SCAN", "program": "our DFT code", "energy_above_hull_meV_per_atom": 65, "magnetic_order": "none"}, "run_times": {"this_property": ["Our DFT code, r²SCAN single point with Bader charges (4 atoms, 2,662 k-points): 20 s on 4 vCPUs (AMD EPYC)."]}}